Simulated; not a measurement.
{"formula": "BaTi(PO4)2", "space_group": "C2/m", "property": "elastic stiffness", "method": {"name": "r²SCAN, from the stresses under strains of about 1% with the atoms relaxed, at 0 K", "program": "dft", "known_error": "In our tests of r²SCAN on semiconductors and insulators without moments, the bulk modulus was typically 6% from the measured one (167 crystals), and the shear modulus 4%, mostly too high (57)."}, "notes": ["The constants are the independent ones, in Voigt's notation, with x along a and y in the plane of a and b.", "The first three moduli are a polycrystal's, as Hill's means of Reuss's and Voigt's bounds, and they give the sound speeds and the Debye temperature. The hydrostatic bulk modulus is a single crystal's, in the limit of zero pressure. The minimum conductivity is Cahill's estimate of what vibrations alone would carry in the same solid fully disordered, at high temperature, and isn't the crystal's.", "An elastically stable crystal can still have unstable vibrations.", "The remaining notes are on the crystal's structure and ground state.", "In a wide-gap oxide of Ti, V, Nb, Ta, Mo or W, the gap in r²SCAN is typically 0 to 15% below the measured edge of absorption, by our tests."], "values": {"bulk_modulus_GPa": 69.7, "shear_modulus_GPa": 45.7, "young_modulus_GPa": 113, "poisson_ratio": 0.23, "elastically_stable": true, "elastic_constants_GPa": {"C11": 95.3, "C12": 55.7, "C13": 27.8, "C22": 218, "C23": 54.3, "C33": 121, "C44": 48.8, "C55": 38.5, "C66": 54.8, "C15": -19.3, "C25": -16.0, "C35": -8.1, "C46": -9.3}, "density_g_per_cm3": 3.74, "hydrostatic_bulk_modulus_GPa": 60.5, "bulk_modulus_bounds_GPa": [60.5, 78.9], "shear_modulus_bounds_GPa": [43.2, 48.2], "universal_anisotropy_index": 0.89, "bulk_over_shear_modulus": 1.52, "young_moduli_along_x_y_z_GPa": [73.5, 172, 105], "linear_compressibilities_along_x_y_z_per_TPa": [9.36, 1.17, 6.0], "longitudinal_sound_speed_km_per_s": 5.91, "transverse_sound_speed_km_per_s": 3.5, "mean_sound_speed_km_per_s": 3.87, "debye_temperature_K": 480, "minimum_lattice_thermal_conductivity_W_per_m_K": 1.2}, "structure": {"cell": {"a": 8.294, "b": 5.205, "c": 7.739, "beta": 94.32}, "sites": [["Ba", "2a", 0, 0, 0], ["Ti", "2c", 0, 0, 0.5], ["P", "4i", 0.3655, 0, 0.7081], ["O", "4i", 0.2233, 0, 0.5696], ["O", "4i", 0.3158, 0, 0.8922], ["O", "8j", 0.03, 0.2591, 0.3204]], "relaxed_in": "r²SCAN", "starting_structure": "a calculated one from the Materials Project"}, "ground_state": {"method": "r²SCAN", "program": "dft", "energy_above_hull_meV_per_atom": 0, "magnetic_order": "none"}, "run_times": {"this_property": ["r²SCAN relaxation in a fixed cell for the elastic constants, 9 runs (12 atoms, 120 k-points): from 13 s (2 steps) to 42 s (6 steps) on 4 vCPUs, summing to 4.0 min."]}}